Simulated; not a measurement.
{"formula": "C15H15F3O", "space_group": "P2_1", "property": "band gap", "method": {"name": "HSE06, without phonons or spin–orbit coupling, but for the values that name the coupling", "program": "dft", "known_error": "In our tests on crystals of molecules or rare-gas atoms, HSE06's gap was 2 to 4.6 eV narrower than our G₀W₀'s and 3.8 narrower than one measured band gap, though 0.3 above one edge of absorption."}, "notes": ["HSE06's band edges were sought on its k-mesh, at points where the ground state's bands lie at or near their edges, and where its own levels pointed to a narrower gap. So a place that symmetry doesn't fix is usually taken from those bands, and is only rough.", "Coordinates of k are in the reciprocal axes of the conventional cell."], "values": {"band_gap_eV": 4.64, "gap_type": "direct", "valence_top_at": "near k = (0.46, 0.46, −0.44)", "conduction_bottom_at": "near k = (0.46, 0.46, −0.44)", "least_direct_gap_eV": 4.64, "band_gap_with_spin_orbit_eV": 4.64}, "structure": {"cell": {"a": 10.395, "b": 5.326, "c": 12.248, "beta": 113.19}, "sites": [["C", "2a", 0.0057, -0.0013, 0.2225], ["C", "2a", 0.0059, 0.3414, 0.3508], ["C", "2a", 0.0503, 0.7235, 0.7586], ["C", "2a", 0.1191, 0.8868, 0.3107], ["C", "2a", 0.1223, 0.2356, 0.442], ["C", "2a", 0.1486, 0.6103, 0.9617], ["C", "2a", 0.176, 0.0096, 0.4201], ["C", "2a", 0.1714, 0.7926, 0.8718], ["C", "2a", 0.1891, 0.3648, 0.5598], ["C", "2a", 0.2376, 0.3115, 0.1361], ["C", "2a", 0.2753, 0.5, 0.06], ["C", "2a", 0.3099, 0.765, 0.8591], ["C", "2a", 0.3677, 0.2293, 0.2441], ["C", "2a", 0.4245, 0.4328, 0.3282], ["C", "2a", 0.4665, 0.6063, 0.3963], ["H", "2a", 0.0386, 1.0152, 0.6339], ["H", "2a", 0.0835, 0.709, 0], ["H", "2a", 0.1116, 0.4164, 0.5956], ["H", "2a", 0.1639, 0.7132, 0.2959], ["H", "2a", 0.1669, 0.9881, 0.8974], ["H", "2a", 0.1607, 0.3911, 0.167], ["H", "2a", 0.1891, 0.1448, 0.0839], ["H", "2a", 0.24, 0.5396, 0.5517], ["H", "2a", 0.2668, 0.929, 0.4903], ["H", "2a", 0.2683, 0.2466, 0.6243], ["H", "2a", 0.3349, 0.6546, 0.1162], ["H", "2a", 0.3438, 0.4098, 0.0234], ["H", "2a", 0.3407, 0.0727, 0.2888], ["H", "2a", 0.4481, 0.1597, 0.2147], ["H", "2a", 0.5056, 0.7559, 0.4589], ["O", "2a", 0.0617, 0.4065, 0.8899], ["F", "2a", 0.3153, 0.9138, 0.772], ["F", "2a", 0.3343, 0.5287, 0.8327], ["F", "2a", 0.4187, 0.8322, 0.9594]], "relaxed_in": "r²SCAN+rVV10", "starting_structure": "a measured one from the Crystallography Open Database"}, "ground_state": {"method": "r²SCAN+rVV10", "program": "dft", "energy_above_hull_meV_per_atom": 232, "band_gap_eV": 3.81, "magnetic_order": "none"}, "notes_on_the_results": {"notes": ["The conduction bands are as low at a point near k = (0.29, 0.46, −0.28), to within 0.01 eV.", "Spin–orbit coupling doesn't change the gap in r²SCAN on this structure, and so is taken not to change HSE06's.", "The remaining notes are on the crystal's structure and ground state.", "Its volume ends 8% smaller than in the measured structure from which it began. The calculation leaves out thermal and zero-point expansion."]}, "run_times": {"this_property": ["HSE06 single point with band energies (68 atoms, 12 k-points, bands at 9 k-points): 45 s on 16 vCPUs (AMD EPYC).", "r²SCAN single point, 2 runs (68 atoms): 16 s (18 k-points) and 17 s (60 k-points) on 16 vCPUs.", "r²SCAN single point with band energies, 3 runs (68 atoms, 18 k-points): from 19 s (bands at 38 k-points) to 62 s (bands at 58 k-points) on 16 vCPUs, summing to 1.8 min.", "r²SCAN+SOC single point with band energies (68 atoms, 18 k-points, with a search for the band edges over many further k-points): 3.3 min on 16 vCPUs (AMD EPYC).", "Together these used 1.7 vCPU-hours.", "Of these, the runs added for a study of the band edges with spin–orbit coupling (methods run: r²SCAN, r²SCAN+SOC) used 90 vCPU-minutes.", "A calculation may also rest on runs that weren't added for it."]}}